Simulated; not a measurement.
{"what": "the Si 2p and Ge 2p XPS lines at a defect", "defect": "interstitial H", "place": "6.8 Å into the Si₀.₇₅Ge₀.₂₅ from interface 2, strained Si₀.₇₅Ge₀.₂₅(001) under SiO₂", "stack": "SiO₂ on strained Si₀.₇₅Ge₀.₂₅(001)", "series": ["XPS lines: interstitial H in a stack of SiO₂ on strained Si₀.₇₅Ge₀.₂₅(001), by its depth at interface 2, strained Si₀.₇₅Ge₀.₂₅(001) under SiO₂"], "model": "The clean cell has 208 atoms and is 10.9 × 10.9 Å in the plane. It repeats 18 Å of Si₀.₇₅Ge₀.₂₅ and 12 Å of amorphous SiO₂, with no vacuum. In the plane the Si₀.₇₅Ge₀.₂₅ has r²SCAN's lattice constant of Si (a = 5.444 Å). The alloy is ordered, but its atoms that bond to the film's anions are all Si, and so are those that bear H. Its band edges are those of a 16-atom cell of another order, which in r²SCAN lay within 0.06 eV (about 10% of the gap) of the mean of six random 64-atom ones. The film is one small, fully bonded network of about 2.2 g/cm³, which stands in for the glass. The channel's atoms with one, two and three bonds to O number 2, 5 and 2 at interface 1, and 2, 5 and 0 at interface 2. The cell has the bonds of a model of SiO₂ on Si(001). That is one of 48 networks that were annealed by switching bonds under a model of springs, with six H atoms on chosen sorts of site. The learned potential PET-MAD relaxed the lowest, and r²SCAN chose among eight for a low energy, a clean gap, a small field in the channel and a usual density. The cell was aged until 47 anneals and pushes with PET-MAD proposed nothing that r²SCAN put 0.01 eV lower. r²SCAN then relaxed its atoms and its period. A real interface has many local structures, and this is only one. The disorder of so small a cell leaves a built-in field of about 0.5 V/nm in the film, in HSE06, which shifts its levels with depth. The alloy's order has two planes of pure Si and two of half Ge in turn, which a trend with depth will follow. The three planes beside interface 2 have no Ge.", "method": "XPS binding energies by ΔSCF in VASP 6.6.1, with plane waves to 420 eV and PAW potentials, in the screened hybrid HSE06, the meta-GGA r²SCAN and the GGA PBEsol, each self-consistent. A binding energy is the total energy with one core electron taken from one atom, less the ground state's, with the atoms held. The valence electrons relax about the hole. The hole is spherical and has no spin, and the other core electrons are frozen, so there are no multiplets, spin–orbit splittings, satellites or widths. The structures were relaxed beforehand in our DFT code's HSE06. The runs have the one k-point (¼, ¼, ¼). The electron leaves the cell, and the hole's periodic images are removed by this study's own solution of Komsa and Pasquarello's model, with the layers' calculated optical permittivities. That leaves a lone hole at its nearest interface, with the thick layer on each side going on for ever, and with any layer of under 8.5 Å between them as it is. No layer has free carriers. The defect has the lowest form that a search found near its site, from starts that were built by rule or proposed by learned potentials. It's named as it was built, and its bonds show what it became. Only a few of the added and near atoms have a hole. Most near ones were picked for a bond to an added atom or for the largest change of their potential in our DFT code, so they aren't typical. Each charge has the spin that a search for lower electronic states found in our DFT code, and keeps it with the hole. Of the charges that stayed at the defect, those given are up to three that HSE06 has lowest as the Fermi level crosses the gap of Si₀.₇₅Ge₀.₂₅, with the one at its top, and the neutral one of a bare O vacancy. None under −4 was tried, and those over +4 only for some impurities and added protons. The defect's own images are removed by that model too, with static permittivities, and its cell is lined up with the clean stack at the far atoms. The PAW files are Ge_d_GW, H, O and Si_GW. VASP's warning from BRMIX comes once, as a charged cell's run starts from neutral atoms' densities, and is harmless there. Where mixing didn't settle, a run went on by direct minimisation, and any error from FEXCP is that first try's.", "known_errors": "Against measurements, this study's HSE06 values (r²SCAN's at metals) were off on average by 0.32 eV (28.4%) in 55 shifts of atoms at interfaces or defects (with the right sign in 50 of the 51 of 0.3 eV or more), 0.33 eV (12.1%) in 16 shifts between layers (with the right sign in 16 of the 16 of 0.3 eV or more) and 0.42 eV (42% of a typical shift of 1 eV) in 38 lines counted from another element's or from a metal's Fermi level. Our marks are 25% with nine right signs in ten for each of the first two groups, and 0.5 eV for the third. By those, the first misses. Without GeO₂'s values, whose miss led us to change Ge's PAW file, the first group was 0.29 eV (26.6%) off, and the first misses. 49 more measured values have no calculated one. A measured peak's assignment to a bonding is itself often inferred, and some were measured on another shell, as Ga's and Ge's 3d. Of the shifts in the first two groups, Si's 36 were 0.20 eV (10.8%) off; Ge's 5 were 0.70 eV (39%) off, too small. As a test of the frozen core, HSE06's shifts between gas molecules were set against all-electron ΔSCF in PySCF: Si 2p was, on average over 5 shifts, 0.26 eV (12%) too large; Ge 2p was, on average over 4 shifts, 0.04 eV (1%) too large. In r²SCAN, a cell of twice the area moved six shifts in three clean stacks by up to 0.04 eV (4% of a shift of 1 eV), and a 4 × 4 mesh of k-points by up to 0.01. A shift between two layers includes this model's interface dipole. Its error can only be judged from the band offsets, which have the functional's own error too. Over this study's defects the size checks average 0.02, 0.03 and 0.07 eV at charges 0, ±1 and ±2 (about 9, 3 and 6% of the initial-state changes), though far-reaching forms have none. At ±3 and ±4, where few have one, the correction for the defect's images averages 0.4 eV (25%). No higher charge has one, so those are the least sure. ", "notes": ["No value is given where the hole pulls an empty level under the filled ones, and draws electrons into it, which sudden photoemission need not do. That is so in r²SCAN and PBEsol for Si48 in charge +1 and Ge39 in charge +1."], "conventions": "A shift is positive where the binding energy is higher, and counts from a layer's mean line in the clean stack: Si 2p and Ge 2p from that of the Si₀.₇₅Ge₀.₂₅. A mean line is that of the layer's regular inner atoms, with their mean initial state and the mean screening of up to three of them. A shift's initial-state part is that of the core's Kohn–Sham level in the ground state, and its final-state part is the rest, which comes from how the hole is screened. Each binding energy is calculated as a difference from the same line in a gas, and put on an absolute scale by the measured Si 2p at 107.3 eV in SiH₄ (as given in Ozaki, arXiv:1607.05544, 2016). A shift uses no measured value. The valence edge of Si₀.₇₅Ge₀.₂₅ is its bulk's, at the layer's middle in the clean stack, in each functional's own bands, and a crystal's includes spin–orbit coupling. Its distance from this cell's last filled level is our DFT code's, with r²SCAN's for PBEsol. A measurement from the Fermi level is higher by that level's height over the edge. An IAO charge is an atom's charge in our DFT code's intrinsic atomic orbitals, in HSE06, without the hole. Atoms keep their numbers in the clean stack. A depth counts from the plane that divides two layers, which an interface's own atoms can lie on either side of. Both interfaces are strained Si₀.₇₅Ge₀.₂₅(001) under SiO₂. Added atoms follow the last. A change is an atom's binding energy with the defect, less its own in the clean stack. Places in Å count from the defect's centre, with z across the layers. A size check is what a cell of twice the area, relaxed again, would add to a line's initial-state part, going by the potential at that atom in our DFT code's HSE06. The values don't include it.", "mean_lines_of_the_clean_stack": [{"line": "Si 2p", "layer": "Si₀.₇₅Ge₀.₂₅", "inner_atoms": 56, "of_which_a_hole_counts_in_the_mean": 1, "shift_eV": "the zero", "Si 2p binding energy from the valence edge of Si₀.₇₅Ge₀.₂₅, eV": {"HSE06": 99.41, "r²SCAN": 99.53, "PBEsol": 99.84}, "standard_deviation_of_their_initial_state_shifts_in_PBEsol_eV": 0.09, "slope_of_the_layer's_initial_state_shifts_along_z_in_PBEsol_eV_per_nm": -0.04, "part of the line that is screening by the other layers, in the continuum model, eV": 0.02}, {"line": "Ge 2p", "layer": "Si₀.₇₅Ge₀.₂₅", "inner_atoms": 16, "of_which_a_hole_counts_in_the_mean": 1, "shift_eV": "the zero", "Ge 2p binding energy from the valence edge of Si₀.₇₅Ge₀.₂₅, less that of gaseous GeH₄ from the vacuum, eV": {"HSE06": -7.94, "r²SCAN": -7.82, "PBEsol": -7.57}, "standard_deviation_of_their_initial_state_shifts_in_PBEsol_eV": 0.03, "slope_of_the_layer's_initial_state_shifts_along_z_in_PBEsol_eV_per_nm": -0.04, "part of the line that is screening by the other layers, in the continuum model, eV": 0.03}, {"line": "Si 2p", "layer": "amorphous SiO₂", "inner_atoms": 17, "of_which_a_hole_counts_in_the_mean": 3, "shift_eV": {"HSE06": 4.19, "r²SCAN": 4.3, "PBEsol": 3.9}, "Si 2p binding energy from the valence edge of Si₀.₇₅Ge₀.₂₅, eV": {"HSE06": 103.6, "r²SCAN": 103.83, "PBEsol": 103.75}, "standard_deviation_of_their_initial_state_shifts_in_PBEsol_eV": 0.22, "slope_of_the_layer's_initial_state_shifts_along_z_in_PBEsol_eV_per_nm": 0.67, "part of the line that is screening by the other layers, in the continuum model, eV": -0.24}], "the_same_atoms_in_the_clean_stack": [{"atom": "Si48", "place": "7.5 Å into the Si₀.₇₅Ge₀.₂₅ from interface 2", "bonds_angstrom": {"Si56": 2.347, "Si38": 2.348, "Si53": 2.354, "Ge39": 2.392}, "iao_charge": 0.02, "Si 2p shift, eV": {"HSE06": 0.01, "r²SCAN": 0.01, "PBEsol": 0.01}, "parts_of_PBEsol's_shift_eV": {"initial_state": 0.0, "final_state": 0.01}}, {"atom": "Si41", "place": "7.6 Å into the Si₀.₇₅Ge₀.₂₅ from interface 2", "bonds_angstrom": {"Si38": 2.344, "Si49": 2.347, "Si54": 2.361, "Ge33": 2.385}, "iao_charge": 0.02, "Si 2p shift, eV": {"HSE06": 0.0, "r²SCAN": 0.0, "PBEsol": 0.0}, "parts_of_PBEsol's_shift_eV": {"initial_state": -0.01, "final_state": 0.01}}, {"atom": "Ge39", "place": "6.1 Å into the Si₀.₇₅Ge₀.₂₅ from interface 2", "bonds_angstrom": {"Si32": 2.389, "Si47": 2.389, "Si48": 2.392, "Ge31": 2.427}, "iao_charge": -0.07, "Ge 2p shift, eV": {"HSE06": 0.03, "r²SCAN": 0.03, "PBEsol": 0.03}, "parts_of_PBEsol's_shift_eV": {"initial_state": 0.02, "final_state": 0.01}}], "with_the_defect": [{"charge": "+1", "net_spin_moment_mu_B": 0, "Fermi levels at which our DFT code's HSE06 has it lowest of the charges that stayed at the defect, in eV over the valence edge of Si₀.₇₅Ge₀.₂₅ where that layer comes nearest, in a gap of 0.91 eV": [0.0, 0.47], "place": "6.8 Å into the Si₀.₇₅Ge₀.₂₅ from interface 2", "new_bonds_angstrom": {"Ge39–H209": 1.67, "Si48–H209": 1.56}, "broken_bonds_angstrom": {"Ge39–Si48": 3.21}, "atoms_with_a_hole": [{"atom": "Si48", "which": "bonded to the added H", "place": "7.7 Å into the Si₀.₇₅Ge₀.₂₅ from interface 2", "bonds_angstrom": {"H209": 1.562, "Si56": 2.329, "Si38": 2.332, "Si53": 2.337}, "iao_charge": 0.21, "Si 2p shift, eV": {"HSE06": 0.93}, "change_eV": {"HSE06": 0.93}, "size_check_eV": -0.01}, {"atom": "Si41", "which": "4.9 Å from the defect's centre", "place": "7.6 Å into the Si₀.₇₅Ge₀.₂₅ from interface 2", "bonds_angstrom": {"Si38": 2.338, "Si49": 2.346, "Si54": 2.363, "Ge33": 2.374}, "iao_charge": 0.02, "Si 2p shift, eV": {"HSE06": 0.26, "r²SCAN": 0.25, "PBEsol": 0.21}, "parts_of_PBEsol's_shift_eV": {"initial_state": 0.21, "final_state": 0.0}, "change_eV": {"HSE06": 0.26, "r²SCAN": 0.25, "PBEsol": 0.21}, "parts_of_PBEsol's_change_eV": {"initial_state": 0.22, "final_state": -0.01}, "size_check_eV": 0.01}, {"atom": "Ge39", "which": "bonded to the added H", "place": "5.9 Å into the Si₀.₇₅Ge₀.₂₅ from interface 2", "bonds_angstrom": {"H209": 1.67, "Si32": 2.37, "Si47": 2.373, "Ge31": 2.414}, "iao_charge": 0.17, "Ge 2p shift, eV": {"HSE06": 1.1}, "change_eV": {"HSE06": 1.06}, "size_check_eV": -0.02}], "near_atoms_angstrom": {"H209": [0.0, 0.0, 0.0], "Si48": [0.98, -0.76, 0.94], "Ge39": [-0.84, 1.12, -0.92], "Si53": [-0.59, -1.98, 2.18], "Ge31": [-2.07, -0.57, -2.12], "Si38": [2.2, -1.98, -0.63], "Si47": [-2.03, 2.27, 0.78], "Si56": [2.18, 0.83, 2.14], "Si32": [0.83, 2.27, -2.15], "Si45": [-1.97, -3.24, 0.76], "Si30": [0.78, -3.23, -2.01], "Si21": [-0.52, -1.83, -3.4], "Si34": [-3.34, -1.91, -0.62], "Si52": [-3.32, 0.82, 2.13], "Ge63": [-1.94, -0.55, 3.52], "Ge27": [3.52, -0.57, -2.03], "Si40": [2.1, 3.5, -0.58], "Si41": [3.52, -3.29, 0.78]}, "PBEsol's initial-state changes of the near atoms' lines, with no hole, eV": {"Si48 2p": 0.72, "Ge39 2p": 0.9, "Si53 2p": 0.32, "Ge31 2p": 0.4, "Si38 2p": 0.32, "Si47 2p": 0.37, "Si56 2p": 0.35, "Si32 2p": 0.41, "Si45 2p": 0.29, "Si30 2p": 0.31, "Si21 2p": 0.33, "Si34 2p": 0.32, "Si52 2p": 0.29, "Ge63 2p": 0.27, "Ge27 2p": 0.29, "Si40 2p": 0.3}}, {"charge": "−1", "net_spin_moment_mu_B": 0, "Fermi levels at which our DFT code's HSE06 has it lowest of the charges that stayed at the defect, in eV over the valence edge of Si₀.₇₅Ge₀.₂₅ where that layer comes nearest, in a gap of 0.91 eV": [0.47, 0.91], "place": "8.7 Å into the Si₀.₇₅Ge₀.₂₅ from interface 2", "new_bonds_angstrom": {"Si41–H209": 1.7}, "atoms_with_a_hole": [{"atom": "Si48", "which": "2.4 Å from the defect's centre", "place": "7.5 Å into the Si₀.₇₅Ge₀.₂₅ from interface 2", "bonds_angstrom": {"Si38": 2.342, "Si56": 2.344, "Si53": 2.347, "Ge39": 2.408}, "iao_charge": 0.04, "Si 2p shift, eV": {"HSE06": -0.4, "r²SCAN": -0.4, "PBEsol": -0.35}, "parts_of_PBEsol's_shift_eV": {"initial_state": -0.35, "final_state": 0.0}, "change_eV": {"HSE06": -0.4, "r²SCAN": -0.4, "PBEsol": -0.36}, "parts_of_PBEsol's_change_eV": {"initial_state": -0.35, "final_state": -0.01}, "size_check_eV": 0.03}, {"atom": "Si41", "which": "bonded to the added H", "place": "7.7 Å into the Si₀.₇₅Ge₀.₂₅ from interface 2", "bonds_angstrom": {"H209": 1.695, "Si38": 2.319, "Si49": 2.332, "Si54": 2.334, "Ge33": 2.556}, "iao_charge": 0.08, "Si 2p shift, eV": {"HSE06": -0.49, "r²SCAN": -0.49, "PBEsol": -0.45}, "parts_of_PBEsol's_shift_eV": {"initial_state": -0.48, "final_state": 0.03}, "change_eV": {"HSE06": -0.49, "r²SCAN": -0.49, "PBEsol": -0.45}, "parts_of_PBEsol's_change_eV": {"initial_state": -0.48, "final_state": 0.03}, "size_check_eV": -0.01}, {"atom": "Ge39", "which": "4.8 Å from the defect's centre", "place": "6.2 Å into the Si₀.₇₅Ge₀.₂₅ from interface 2", "bonds_angstrom": {"Si47": 2.384, "Si32": 2.394, "Si48": 2.408, "Ge31": 2.433}, "iao_charge": -0.1, "Ge 2p shift, eV": {"HSE06": -0.35, "r²SCAN": -0.34, "PBEsol": -0.3}, "parts_of_PBEsol's_shift_eV": {"initial_state": -0.3, "final_state": 0.0}, "change_eV": {"HSE06": -0.39, "r²SCAN": -0.38, "PBEsol": -0.33}, "parts_of_PBEsol's_change_eV": {"initial_state": -0.32, "final_state": -0.01}, "size_check_eV": 0.02}], "near_atoms_angstrom": {"H209": [0.0, 0.0, 0.0], "Si41": [1.04, -0.98, -0.92], "Si48": [-1.42, 1.49, -1.14], "Si62": [-1.44, -1.17, 1.6], "Ge59": [1.27, 1.51, 1.61], "Si38": [-0.12, 0.17, -2.57], "Si54": [-0.14, -2.61, 0.27], "Si49": [2.69, 0.18, 0.25], "Si53": [-2.8, 0.16, 0.22], "Si56": [-0.09, 2.87, 0.21], "Si70": [-0.09, 0.15, 3.01], "Ge33": [2.57, -2.4, -2.39], "Si30": [-1.46, -1.16, -3.93], "Si46": [-1.47, -3.94, -1.13], "Ge27": [1.29, 1.5, -3.94], "Si44": [4.02, 1.53, -1.14], "Ge57": [1.25, -3.98, 1.62], "Ge39": [-2.8, 2.93, -2.49]}, "PBEsol's initial-state changes of the near atoms' lines, with no hole, eV": {"Si41 2p": -0.48, "Si48 2p": -0.35, "Si62 2p": -0.29, "Ge59 2p": -0.32, "Si38 2p": -0.44, "Si54 2p": -0.39, "Si49 2p": -0.36, "Si53 2p": -0.27, "Si56 2p": -0.25, "Si70 2p": -0.25, "Ge33 2p": -0.59, "Si30 2p": -0.29, "Si46 2p": -0.25, "Ge27 2p": -0.26, "Si44 2p": -0.22, "Ge57 2p": -0.21}}], "agreement_of_the_functionals_on_the_changes": {"margin": 0.1, "all methods": {"on_each_atom's_sign": {"agree": 4, "disagree": 0}, "on_each_pair's_order": {"agree": 3, "disagree": 0, "too_close_to_tell": 3}}, "r²SCAN against HSE06": {"on_each_atom's_sign": {"agree": 4, "disagree": 0}, "on_each_pair's_order": {"agree": 3, "disagree": 0, "too_close_to_tell": 3}, "mean_difference": 0.0, "mean_absolute_difference_as_percent_of_the_mean_size": 1.3, "mean_absolute_difference_in_changes_between_atoms_as_percent_of_their_mean_size": 2.7}, "PBEsol against HSE06": {"on_each_atom's_sign": {"agree": 4, "disagree": 0}, "on_each_pair's_order": {"agree": 3, "disagree": 0, "too_close_to_tell": 3}, "mean_difference": 0.0225, "mean_absolute_difference_as_percent_of_the_mean_size": 12.3, "mean_absolute_difference_in_changes_between_atoms_as_percent_of_their_mean_size": 14.6}}, "median minutes for one hole on 32 CPUs, with each functional starting from the last one's orbitals": {"PBEsol": 3.3, "r²SCAN": 4.1, "HSE06": 21.4}, "run_times": ["single points of the ground state in VASP, in PBEsol, then r²SCAN, then HSE06, 3 runs (208 to 209 atoms): 2,430 to 3,723 s each on 32 vCPUs (AMD EPYC, Intel Xeon).", "single points with a core hole in VASP, in PBEsol, then r²SCAN, then HSE06, 14 runs (208 to 209 atoms): 1,120 to 3,179 s each on 32 vCPUs (AMD EPYC, Intel Xeon)."]}